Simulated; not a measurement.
{"formula": "TiNb14Cr", "space_group": "Cmmm", "property": "plasma frequency and Fermi velocity", "method": {"name": "r²SCAN", "program": "The DFT code and BoltzTraP2 26.3.1", "known_error": "In our tests on 28 metals, its plasma frequencies missed the measured ones by 13% in the median and were mostly too high, most of all in the magnets Fe and FeSn, at 1.7 and 2.6 times the measured."}, "notes": ["BoltzTraP2 interpolated the bands from 6636 irreducible k-points. The sums over the Fermi surface are at 300 K, without spin–orbit coupling. The plasma frequency is Drude's, unscreened. All electrons are taken to have one mean free path λ, which isn't calculated. Correlations that make electrons heavier are left out.", "These are the figures of the magnetic order that is given, and can change much with that order.", "The remaining notes are on the crystal's structure and ground state.", "r²SCAN puts the magnetic metals Cr, Fe and Co too low in energy beside many of their compounds, so one that has been made can seem unstable, most of all where that element is among its competing phases.", "r²SCAN can give a metal moments that are too large, or that the real one lacks, and can choose the wrong order."], "structure": {"cell": {"a": 6.6, "b": 9.248, "c": 9.293}, "sites": [["Ti", "2a", 0, 0, 0], ["Nb", "2c", 0.5, 0, 0.5], ["Nb", "2d", 0, 0, 0.5], ["Nb", "4e", 0.25, 0.25, 0], ["Nb", "4f", 0.25, 0.25, 0.5], ["Nb", "8n", 0, 0.2491, 0.2439], ["Nb", "8o", 0.2514, 0, 0.2473], ["Cr", "2b", 0.5, 0, 0]], "relaxed_in": "r²SCAN", "starting_structure": "a guess, made by putting other elements into a known structure and scaling its cell"}, "values": {"plasma_frequency_eV": 5.47, "rms_fermi_velocity_1e5_m_per_s": 4.18, "resistivity_times_mean_free_path_1e-16_ohm_m2": 7.53, "lowest_plasma_frequency_eV": 4.51, "highest_plasma_frequency_eV": 6.62, "resistivity_times_mean_free_path_along_best_axis_1e-16_ohm_m2": 5.24, "resistivity_times_mean_free_path_along_worst_axis_1e-16_ohm_m2": 10.7, "spin_polarisation_of_current_percent": -10}, "ground_state": {"method": "r²SCAN", "program": "dft", "energy_above_hull_meV_per_atom": 41, "magnetic_order": "ferrimagnetic"}, "notes_on_the_results": {"notes": ["The plasma frequency is 6.62 eV along a, 5.04 along b and 4.51 along c, with a root mean square of 5.47.", "The resistivity times λ is 5.24 × 10⁻¹⁶ Ω m² along a, 8.74 along b and 10.7 along c, with a harmonic mean of 7.53.", "The mean plasma frequency is 3.67 eV for the majority spin and 4.05 eV for the minority spin, which add in squares. In these sums the two spins have 0.56 and 0.60 states per eV and atom, with root-mean-square velocities of 4.03 and 4.31 × 10⁵ m/s. With one relaxation time, the current's spin polarisation is 10%, in favour of the minority spin."]}, "run_times": {"this_property": ["r²SCAN single point with band energies, 31 runs (16 atoms, 800 k-points, spin-polarised): from 63 s (bands at 55 k-points) to 3.9 min (bands at 442 k-points) on 16 vCPUs, summing to 59 min.", "BoltzTraP2, band interpolation and Boltzmann transport, 5 runs (16 atoms): from 8 s (34 bands, 55 irreducible k-points) to 43 s (34 bands, 2,316 irreducible k-points) on 4 vCPUs (AMD EPYC), summing to 90 s.", "BoltzTraP2, band interpolation and Boltzmann transport (16 atoms, 35 bands, 6,636 irreducible k-points): 2.8 min on 32 vCPUs (Intel Xeon).", "Together these used 17 vCPU-hours."]}}